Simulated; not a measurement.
{"film": "amorphous Ga₂O₃", "defect": "an added O₂ molecule", "series": "O₂ molecules in amorphous Ga₂O₃, from site to site", "method": "Plane-wave PAW DFT in our DFT code, at the one k-point (¼, ¼, ¼) and at the film's own fixed lattice. r²SCAN found the structures, with the middle of a smooth cutoff at 330 eV in the searches and then at 540 eV. HSE06, DD-PBE0 and HISS are single points at those structures, at 510 eV. DD-PBE0 has 1/ε∞ = 0.307 of exact exchange, by the film's calculated ε∞, and HISS is a double range-separated hybrid. An even number of electrons was relaxed without spin, and then tested for a lower magnetic state in r²SCAN, but not in the hybrids. \"HSE06, relaxed\" is no single point, but has each structure converged again in HSE06. At each charge DFT relaxed starting structures about the site. Where a first round of those gave a form of the wanted sort, with an even number of electrons, a learned potential proposed more. The lowest form of that sort was taken, which needn't be the lowest in the cell. Where hops were searched, it then settled, step by step, into any lower minimum that it reaches with its charge kept, either over less than 0.2 eV or, if that minimum is no hop away, by a way no higher than its lowest hop. The film wasn't annealed about it. The two added O stay bonded: as a molecule at 0, a superoxide at −1 and a peroxide at −2. Unlike other even forms, the molecule was relaxed with spin, as a triplet, and has to keep at least 1.4 of its spin of 2 on its own atoms. Two separate added O may lie lower, and so may the charge −4, as two oxide ions. The first starts lay within about 3.5 Å of the chosen O, and were followed wherever they relaxed to. No dispersion correction was added, which would lower a molecule's energy in the film. Its turning and rattling are treated as harmonic vibrations, which is crude in a wide void. A formation energy has the Fermi level at the same method's conduction edge, counts O from ½O₂ at rest, and has Kumagai and Oba's correction for a charge's images. A level (q/q′) is the Fermi level at which those charges' lowest forms tie. Unless they say otherwise, levels are counted from the same method's conduction edge in the perfect cell, with its atoms at rest, so a positive one is in the band. The valence edge is that cell's highest filled level, and a level under it means that the holes would rather be in the band. Two charges' forms may lie at different places, and what is calculated from both then includes the energy of that move. The edges are from a 2×2×2 mesh through Γ. Electrons that spread over more than a quarter of the atoms are the band's, and give no value. Atoms' charges and spins, lengths and harmonic wavenumbers are r²SCAN's, the last with all but the defect's own atoms held. A free energy adds the ideal gases, those atoms' modes and an O₂'s spin states, less the chosen O's three modes for each O of the film that those atoms include or replace, and no other change in the film's vibrations or edges. To see whether the glass itself had relaxed, each of r²SCAN's forms was undone and relaxed, which can miss a gain. A form one hop away wasn't, and may include one. It's the end of a hop that was recorded, and others may end lower. In, Ga and Zn count as bonded to O, F or N within 2.65, 2.35 and 2.5 Å, and to Cl within 0.35 more. Two anions are bonded within 2.1 Å, or 2.3 with Cl. A metal's count of O leaves out an added O₂. Its bond to O is broken or made if it passes that length by 0.15 Å on both sides. Coordinates are in Å from the middle of the defect's anions, or from the O that has most of a lone hole, as are a form's distances to the chosen site and to other forms. The film's change leaves out any atom that is added or taken out, with its bonds.", "film's_making": "The film is modelled by 8 cubic, periodic and stoichiometric cells of 180 atoms, with no surface and no hydrogen of their own. A learned potential cooled each from a melt, at 10 K/ps from 1,900 to 700 K, at no pressure. r²SCAN relaxed the cells to zero pressure, though a cube keeps a shear stress of about 1 GPa, and aged them: it put a vacancy (neutral, and +2) or a proton at each O, or a hydride beside each metal atom, relaxed, undid that and relaxed again, and kept any form that was over 0.04 eV lower with no O–O or metal–metal bond. A wider search can still find lower ones. A sputtered or ALD film isn't made so, and its structure may differ.", "known_errors": "At 30 sites of ten such defects in three compositions, r²SCAN's search was repeated with up to twice the starts and other random shakes. Of their 55 forms, 51 kept their energy within 0.05 eV. The other four differed by 0.3 to 0.5 eV (20 to 35% of r²SCAN's mean gap), two each way, so a search can miss a lower form. In cells four times as large, relaxed again in r²SCAN at the lower cutoff and with no new search, 55 formation energies moved by 0.13 eV, and 39 levels by 0.12 (root mean squares; both about 9% of that gap). Those of charged added O, of two holes and of two trapped electrons moved by up to 0.5. At the same structures, 16 r²SCAN levels differed in VASP by 0.04 eV, and 47 formation energies by 0.08 (root mean squares; 3 and 6% of that gap). From each method's conduction edge, 27 two-electron levels of added O, and of N, F or Cl in an O's place, lay on average 0.60 eV higher in r²SCAN than in the RPA with G₀W₀'s edge, and 0.42 higher in HSE06 (20 and 14% of G₀W₀'s gap). DD-PBE0's and HISS's differed from the RPA's by 2 and 4% of it (root mean squares).", "lab_check": "No energy or level of this defect in an amorphous film was compared with a measurement, so those and their trends with composition are unchecked. We found no sound measured energy of a peroxide of In, Ga or Zn. In crystals, the enthalpies of making Li₂O₂, SrO₂ and BaO₂ from their metals' oxides and O₂ were compared with measured ones, at 298 K and with r²SCAN's harmonic modes. HSE06's were too high by 0.29 eV for each added O (a root mean square; 49% of their size), which misses our bar of 0.2 eV, DD-PBE0's by 49%, HISS's by 41% and r²SCAN's by 27%. HSE06's changes between metals were off by 17% of the measured changes, within our bar of 50%. HSE06's gap of amorphous InGaZnO₄ is 21% under measured ones, and DD-PBE0's and HISS's are 8 to 9% over.", "cell": {"atoms": "Ga72 O108", "side_Å": 12.88, "film's_density_g/cm³": 5.26}, "site": "cell 2, site 154, an O that was chosen beside its cell's widest void", "cell's_gap_eV": {"r²SCAN": 2.5, "HSE06": 3.67, "DD-PBE0": 4.98, "HISS": 4.73, "HSE06, relaxed": 3.7}, "calculated_static_permittivity_in_the_correction": 11.1, "charges": [{"charge": "0", "starting_structures": "28, of which 2 shared their charge with a band, or had another spin on the molecule", "it_is": "a triplet O₂ molecule", "bonds": ["O–O at 1.204 Å"], "its_anions": [{"atom": "O", "its_metals_(and_how_many_O_each_has)": "none", "Bader_charge_e": -0.01, "spin": 0.96}, {"atom": "O", "its_metals_(and_how_many_O_each_has)": "none", "Bader_charge_e": -0.05, "spin": 0.93}], "from_the_chosen_site_Å": 2.26, "film's_change": {"furthest_move": "O by 0.63 Å", "move_over_0.5_Å": "1 O", "bonds_made": "1 Ga–O"}, "its_own_atoms'_wavenumbers_cm⁻¹": [1600, 200, 194, 120, 88, 58], "formation_energy_eV": {"r²SCAN": 0.26, "HSE06": 0.61, "DD-PBE0": 0.57, "HISS": 0.54, "HSE06, relaxed": 0.61}, "to_add_for_a_free_energy_eV": {"against": "0.2 bar of O₂", "100 °C": 0.6, "250 °C": 0.81}}, {"charge": "−1", "starting_structures": "14", "it_is": "a superoxide ion", "bonds": ["O–O at 1.322 Å"], "its_anions": [{"atom": "O", "its_metals_(and_how_many_O_each_has)": "none", "Bader_charge_e": -0.28, "spin": 0.57}, {"atom": "O", "its_metals_(and_how_many_O_each_has)": "Ga at 1.93 Å (3 O)", "Bader_charge_e": -0.47, "spin": 0.39}], "from_the_chosen_site_Å": 2.27, "film's_change": {"furthest_move": "Ga by 0.71 Å", "move_over_0.5_Å": "1 Ga and 2 O", "bonds_broken": "1 Ga–O", "bonds_made": "1 Ga–O"}, "atoms_within_3.5_Å_xyz": "O 0.17 -0.07 0.63; O -0.17 0.07 -0.63; Ga 0.81 -1.13 -1.79; O 2.04 -1.74 -0.62; O -1.69 2.08 0.80; O -2.78 -0.98 -0.26; O -0.48 -2.97 0.02; Ga -0.95 1.59 2.40; Ga 1.24 -2.73 0.72; O -2.23 0.19 2.31; O 0.96 0.16 -3.10; O 2.72 1.44 -1.10; Ga -3.12 0.74 0.72; O 0.48 0.51 3.29", "its_own_atoms'_wavenumbers_cm⁻¹": [1190, 502, 299, 196, 171, 126], "highest_filled_Kohn–Sham_level,_where_it's_over_the_valence_edge_and_lies_at_the_defect,_from_the_conduction_edge_eV": {"r²SCAN": -1.18, "HSE06": -2.46, "DD-PBE0": -3.79, "HISS": -3.61, "HSE06, relaxed": -2.31}, "formation_energy_eV": {"r²SCAN": -0.56, "HSE06": -0.47, "DD-PBE0": -1.04, "HISS": -1.02, "HSE06, relaxed": -0.5}, "of_which_the_images'_correction_in_r²SCAN_eV": 0.12, "to_add_for_a_free_energy_eV": {"against": "0.2 bar of O₂", "100 °C": 0.7}}, {"charge": "−2", "starting_structures": "49", "it_is": "a peroxide ion", "bonds": ["O–O at 1.485 Å"], "its_anions": [{"atom": "O", "its_metals_(and_how_many_O_each_has)": "Ga at 1.86 Å (4 O)", "Bader_charge_e": -0.69}, {"atom": "O", "its_metals_(and_how_many_O_each_has)": "Ga at 1.84 Å (3 O)", "Bader_charge_e": -0.71}], "from_the_chosen_site_Å": 2.28, "film's_change": {"furthest_move": "Ga by 0.95 Å", "move_over_0.5_Å": "2 Ga and 3 O", "bonds_broken": "2 Ga–O", "bonds_made": "2 Ga–O"}, "its_own_atoms'_wavenumbers_cm⁻¹": [895, 594, 550, 221, 182, 150], "highest_filled_Kohn–Sham_level,_where_it's_over_the_valence_edge_and_lies_at_the_defect,_from_the_conduction_edge_eV": {"r²SCAN": -0.54, "HSE06": -1.78, "DD-PBE0": -3.11, "HISS": -2.89, "HSE06, relaxed": -1.67}, "formation_energy_eV": {"r²SCAN": -1.05, "HSE06": -1.22, "DD-PBE0": -2.33, "HISS": -2.25, "HSE06, relaxed": -1.28}, "of_which_the_images'_correction_in_r²SCAN_eV": 0.52, "to_add_for_a_free_energy_eV": {"against": "0.2 bar of O₂", "100 °C": 0.74}}], "between_the_charges'_forms_in_r²SCAN_Å": {"0 and −1": 0.3, "0 and −2": 0.3, "−1 and −2": 0.1}, "levels_from_the_conduction_edge_eV": {"(0/−2)": {"r²SCAN": -0.65, "HSE06": -0.91, "DD-PBE0": -1.45, "HISS": -1.39, "HSE06, relaxed": -0.94}, "(0/−1)": {"r²SCAN": -0.82, "HSE06": -1.08, "DD-PBE0": -1.62, "HISS": -1.56, "HSE06, relaxed": -1.1}, "(−1/−2)": {"r²SCAN": -0.49, "HSE06": -0.75, "DD-PBE0": -1.29, "HISS": -1.23, "HSE06, relaxed": -0.78}}, "correlation_energy_U,_the_second_electron's_level_less_the_first's_eV": {"r²SCAN": 0.32, "HSE06": 0.33, "DD-PBE0": 0.33, "HISS": 0.33, "HSE06, relaxed": 0.32}, "stablest_of_these_charges_at_the_conduction_edge,_before_any_hop": {"r²SCAN": "−2", "HSE06": "−2", "DD-PBE0": "−2", "HISS": "−2", "HSE06, relaxed": "−2"}, "those_methods_agree_on_it": true, "note_on_the_runs": "A run of rough relaxations has up to four, with the time of all and the steps of the longest.", "run_times": ["rough r²SCAN relaxations of a search, in our DFT code, 8 runs (180 to 182 atoms): 33 to 1,529 s each on 8 vCPUs (AMD EPYC, Intel Xeon).", "rough r²SCAN relaxations of a search, in our DFT code, 31 runs (180 to 182 atoms): 70 to 3,401 s each on 4 vCPUs (AMD EPYC, Intel Xeon).", "relaxations with a learned potential, and not DFT, 2 runs (182 atoms): 6 s each on one shared H100.", "r²SCAN relaxation and single point, in our DFT code (182 atoms): 505 s on 16 vCPUs (AMD EPYC).", "single points in HSE06, DD-PBE0, HISS, with the search for lower states, in our DFT code, 3 runs (182 atoms): 47 to 229 s each on one H100.", "HSE06 relaxation and single point, in our DFT code, 3 runs (182 atoms): 35 to 96 s each on one H100.", "r²SCAN force constants by finite differences, in our DFT code, 4 runs (180 to 182 atoms): 306 to 2,067 s each on 8 vCPUs (AMD EPYC, Intel Xeon).", "r²SCAN relaxation and single point, in our DFT code, 6 runs (180 to 182 atoms): 154 to 621 s each on 8 vCPUs (AMD EPYC, Intel Xeon).", "the molecule O₂ in each method, in our DFT code (2 atoms): 46 s on one H200.", "single points in HSE06, DD-PBE0, HISS, with the search for lower states, in our DFT code (180 atoms): 35 s on one H200.", "HSE06 relaxation and single point, in our DFT code (180 atoms): 20 s on one H200.", "single points in r²SCAN, HSE06, DD-PBE0, HISS, with the search for lower states, in our DFT code (180 atoms): 117 s on one H200.", "single points in HSE06, with the search for lower states, in our DFT code (180 atoms): 35 s on one H200."]}